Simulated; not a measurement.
{"property": "core-level binding energies and their shifts (XPS)", "surface": "β-Si₃N₄(0001) with 6.0 F and 6.0 NH per nm²", "species": "Zr(NMe2)4 (tetrakis(dimethylamido)zirconium), after a reaction on the surface. It is split into C6H18FN3Zr (with F from the slab, with no bond to the surface) and C2H6N (bonded to the surface's Si). Within the adsorbate 1 Zr–N bond opened. Within the slab 1 Si–F bond opened.", "structure_from": "r²SCAN+rVV10 in our DFT code relaxed it, after a search with a learned potential. That search was for the whole adsorbate and met this product on the way, so other products may lie lower, and the barrier to it wasn't calculated. In that functional it lies at -1.41 eV from the clean slab and the free adsorbate.", "series": ["Core levels of the products of the adsorption of compounds of Zr on β-Si₃N₄(0001) with 6.0 F and 6.0 NH per nm², changing the ligands", "Core levels of the products of the adsorption of the compounds M(NMe2)4 on β-Si₃N₄(0001) with 6.0 F and 6.0 NH per nm², changing the central atom M", "Core levels of the products of the adsorption of Zr(NMe2)4 on β-Si₃N₄(0001), changing how the surface is ended"], "slab": "The slab was cut from the bulk crystal, with five atomic planes. Its lowest layers are held at the bulk's places, and their cut bonds are capped with H. Its top was annealed with the learned potential PET-MAD-S 1.6, and r²SCAN+rVV10 then chose among several forms. Here its cell has 45 Si, 64 N, 51 H, 9 F, Zr and 8 C in all, on 1.50 nm², which makes 0.67 of the added species per nm². The crystal's own narrow channels run straight through the slab, to its held back. Its lowest empty level lies at its back.", "definition": "A binding energy is the energy that takes one electron out of that atom's core shell, with the other electrons relaxed and the nuclei held, as in the main line of an X-ray photoelectron spectrum (XPS). It counts from the clean face's vacuum level, with the substrate's own lines held where they are on the clean face, as spectra are aligned in practice. A measured spectrum counts from the sample's Fermi level, and so lies several eV lower, so it's the distances between the lines here, the substrate's included, that compare with one. A shift is this line less the other, so that a positive one is a higher binding energy. Its initial-state part is the change in the depth of the shell's Kohn–Sham level without a hole, and its final-state part is the rest, which is negative where the hole is better screened. Satellites, multiplets and vibrations are left out.", "method": "Plane-wave PAW DFT in VASP 6.6.1, in r²SCAN, HSE06 and PBEsol, all on that one structure, with a cutoff of 450 eV, real-space projectors, Gaussian smearing of 0.05 eV, the Γ point, and the Coulomb kernel cut off across the vacuum. The PAW files are Si_GW, N_GW, H, F, Zr_sv and C. Each energy is the difference of two self-consistent total energies, with and without the hole (ΔSCF). The hole is spherical and has no spin, and the rest of the core is frozen. The runs have no spin. The electron leaves the slab. Our own classical correction turns the thin slab, with a hole in every cell, into a thick solid with one hole. It treats the hole as a charge in a layered dielectric (after Komsa and Pasquarello, Phys. Rev. Lett. 110, 095505, 2013), whose permittivity is the slab's own answer to a field in r²SCAN. With a hole the bands' fillings are held, with few or no empty bands, so VASP's warnings of too few bands and of their order are expected. The energy is minimised until a step gains under 3 meV, or for at most 16 steps (twice, if those still gain over 30), in PBEsol from the ground state's orbitals, and then in each other functional from the last one's. That aims at the state which grows out of the ground state, though where the hole pulls an empty level down, electrons can drift into it. Charges are Bader's, from critic2, and count the hole's own. They're only a rough guide to a shift, since a hole makes its atom's basin swell, and the border between two atoms of one element moves easily. So a species' gain of Bader electrons overstates what the hole draws from the slab, most of all where its atom is bonded to the surface. A bond here is a distance within about 0.4 Å of the sum of two covalent radii.", "scale": "The calculation gives only differences, so each functional is made to match one measured line of each element, which no shift depends on: Zr 3d5/2 at 178.8 eV from the Fermi level in zirconium (as given by the X-Ray Data Booklet), with HSE06 made to match r²SCAN on ZrCl4 gas instead; N 1s at 405.52 eV in NH3 gas (as given by Jana and Herbert, 2023); C 1s at 290.84 eV in CH4 gas (as given by Wang and Chong, 2025); Si 2p3/2 at 107.1 eV in SiH4 gas (our estimate from the 107.3 eV that Ozaki et al., 2016 give for Si 2p, which we take for the doublet's centre); F 1s at 694.31 eV in HF gas (as given by Beach, 1985). ", "known_errors": "Our lab check was on OH, water and small molecules on oxides, half of them on TiO₂. r²SCAN missed 14 measured shifts between two lines of one element in one sample by 0.30 eV on average, or 11% of their mean size (HSE06 by 0.31 eV and PBEsol by 0.29 eV), and by 1.1 at most, and had the right sign in 14 of the 14 of 0.2 eV or more. It missed 4 distances between lines of unlike elements by 0.34 eV on average, or 0.16% (HSE06 by 0.26 eV and PBEsol by 0.53 eV), and by 0.5 at most. That met our own marks. It had no case like this one, with such a species on this sort of substrate, so these values' errors may be larger. A transition metal's own line in a compound is less sure: r²SCAN missed 6 measured shifts of Ti, Cr, Fe and Co between gases by 0.45 eV on average, or 18% (HSE06 by 0.30 eV). The scale of Zr is set in a metallic crystal, and carries over to other materials less well. On such scales r²SCAN's binding energies of gases were off from measurements by -0.1 to +0.1 eV for Sn, -1.2 to -0.3 eV for Ti, -1.1 to -0.3 eV for Cr, +0.3 to +0.4 eV for Fe and +0.2 to +0.9 eV for Co (at most 0.3%), and no other element was tested. A distance between such a line and another element's has that error too, and shifts between like compounds should be surer. On the molecules by which we chose the PAW files, r²SCAN's shifts differed on average from those of all-electron PySCF, whose whole core relaxes, by 0.05 eV for Zr (2%; 4 molecules; 0.05 eV in the final-state part alone), 0.04 eV for N (1%; 8 molecules; 0.02 eV in the final-state part alone), 0.05 eV for C (1%; 10 molecules; 0.03 eV in the final-state part alone), 0.18 eV for Si (7%; 6 molecules; 0.11 eV in the final-state part alone) and 0.03 eV for F (3%; 8 molecules; 0.01 eV in the final-state part alone). In tests on a few insulators and semiconductors, a line moved by 0.03 eV on average and 0.16 at most with the holes twice as far apart, at the same coverage (21 holes, in PBEsol); by 0.03 eV on average and 0.10 at most with a thicker slab (9 holes, in PBEsol); by 0.01 eV on average and 0.08 at most with a finer k-mesh (15 holes, in PBEsol); by 0.03 eV on average and 0.13 at most with a cutoff of 600 eV and exact projectors (9 holes, in r²SCAN). Between our thin slabs of one compound, the distance of the substrate's own lines from each other varies by up to about 0.4 eV (0.7 in SrTiO₃). No shift of a surface species from a free molecule was checked against measurements, and such a one also has the error of the face's vacuum level. The lines are for this coverage, and include the field of the species in the other cells. In three PBEsol tests outside metals, a quarter of the coverage moved a line by 0.14 to 0.37 eV, or 14 to 27% of the species' change to the vacuum level. A line also depends on its structure: bonds 0.02 Å shorter moved one molecule's Hf 4f by 0.22 eV.", "substrate": {"about": "Its own lines are of a hole on one atom near the clean slab's middle, which is only 4 Å under its outermost atoms, moved by their initial-state shifts to the mean of that element's atoms there.", "binding_energy_eV": {"Si 2p3/2": {"r²SCAN": 106.79, "HSE06": 106.86, "PBEsol": 106.63}, "N 1s": {"r²SCAN": 402.71, "HSE06": 402.8, "PBEsol": 402.81}}, "standard_deviation_of_those_atoms'_levels_in_r²SCAN_eV": {"Si": 0.01, "N": 0.11}, "electronic_permittivity_in_the_slab's_middle_in_r²SCAN": 4.0, "change_of_the_vacuum_level_from_the_clean_face's_in_r²SCAN_eV": -0.8}, "lines": [{"line": "Zr 3d5/2", "atom": "Zr1", "which_is": "Zr in C6H18N3Zr, bonded to 3 N, and to F of the surface", "atoms_like_it_with_itself": 1, "bond_lengths_ang": {"N": [2.03, 2.03, 2.03], "surface F": [1.99]}, "height_over_the_clean_face's_outermost_heavy_atom_ang": 2.4, "binding_energy_eV": {"r²SCAN": 186.03, "HSE06": 186.05, "PBEsol": 185.71}, "shifts": [{"from": "free Zr(NMe2)4's Zr bonded to 4 N", "eV": {"r²SCAN": 0.81, "HSE06": 0.83, "PBEsol": 0.78}, "initial-state_part_in_r²SCAN_eV": 1.31, "final-state_part_in_r²SCAN_eV": -0.5}], "in_r²SCAN": {"bader_charge_without_and_with_the_hole_e": [2.39, 2.33], "species'_gain_of_bader_electrons_with_the_hole": 0.15, "correction_for_the_hole's_images_already_included_eV": 2.53}}, {"line": "N 1s", "atom": "N2", "which_is": "N in C2H6N, bonded to 2 C, and to Si of the surface", "atoms_like_it_with_itself": 1, "bond_lengths_ang": {"C": [1.45, 1.45], "surface Si": [1.71]}, "height_over_the_clean_face's_outermost_heavy_atom_ang": 0.3, "binding_energy_eV": {"r²SCAN": 403.8, "HSE06": 403.83, "PBEsol": 403.9}, "shifts": [{"from": "the substrate's own line", "eV": {"r²SCAN": 1.08, "HSE06": 1.04, "PBEsol": 1.1}, "initial-state_part_in_r²SCAN_eV": 0.69, "final-state_part_in_r²SCAN_eV": 0.39}, {"from": "free Zr(NMe2)4's N bonded to 2 C and Zr", "eV": {"r²SCAN": 0.95, "HSE06": 0.96, "PBEsol": 0.89}, "initial-state_part_in_r²SCAN_eV": 1.43, "final-state_part_in_r²SCAN_eV": -0.48}], "in_r²SCAN": {"bader_charge_without_and_with_the_hole_e": [-1.58, -1.34], "species'_gain_of_bader_electrons_with_the_hole": 0.18, "correction_for_the_hole's_images_already_included_eV": 2.21}}, {"line": "C 1s", "atom": "C3", "which_is": "C in C2H6N, bonded to 3 H and N", "atoms_like_it_with_itself": 2, "bond_lengths_ang": {"H": [1.09, 1.1, 1.1], "N": [1.45]}, "height_over_the_clean_face's_outermost_heavy_atom_ang": 0.9, "binding_energy_eV": {"r²SCAN": 290.81, "HSE06": 290.84, "PBEsol": 290.74}, "shifts": [{"from": "free Zr(NMe2)4's C bonded to 3 H and N (the mean of 8 such atoms, at 290.89 eV in r²SCAN, which lie from 290.81 to 290.98)", "eV": {"r²SCAN": -0.08, "HSE06": -0.07, "PBEsol": -0.12}, "initial-state_part_in_r²SCAN_eV": 0.83, "final-state_part_in_r²SCAN_eV": -0.91}], "in_r²SCAN": {"bader_charge_without_and_with_the_hole_e": [0.42, -0.75], "species'_gain_of_bader_electrons_with_the_hole": 0.12, "range_of_the_like_atoms'_initial-state_shifts_from_this_one_eV": [0.0, 0.28], "correction_for_the_hole's_images_already_included_eV": 2.27}}, {"line": "N 1s", "atom": "N4", "which_is": "N in C6H18N3Zr, bonded to 2 C and Zr", "atoms_like_it_with_itself": 3, "bond_lengths_ang": {"C": [1.44, 1.45], "Zr": [2.03]}, "height_over_the_clean_face's_outermost_heavy_atom_ang": 3.2, "binding_energy_eV": {"r²SCAN": 403.27, "HSE06": 403.31, "PBEsol": 403.42}, "shifts": [{"from": "the substrate's own line", "eV": {"r²SCAN": 0.56, "HSE06": 0.52, "PBEsol": 0.61}, "initial-state_part_in_r²SCAN_eV": 0.32, "final-state_part_in_r²SCAN_eV": 0.24}, {"from": "free Zr(NMe2)4's N bonded to 2 C and Zr", "eV": {"r²SCAN": 0.43, "HSE06": 0.44, "PBEsol": 0.41}, "initial-state_part_in_r²SCAN_eV": 1.06, "final-state_part_in_r²SCAN_eV": -0.63}], "in_r²SCAN": {"bader_charge_without_and_with_the_hole_e": [-1.32, -1.21], "species'_gain_of_bader_electrons_with_the_hole": 0.09, "range_of_the_like_atoms'_initial-state_shifts_from_this_one_eV": [-0.02, 0.04], "correction_for_the_hole's_images_already_included_eV": 2.55}}, {"line": "C 1s", "atom": "C5", "which_is": "C in C6H18N3Zr, bonded to 3 H and N", "atoms_like_it_with_itself": 6, "bond_lengths_ang": {"H": [1.1, 1.1, 1.1], "N": [1.45]}, "height_over_the_clean_face's_outermost_heavy_atom_ang": 2.7, "binding_energy_eV": {"r²SCAN": 290.96, "HSE06": 290.99, "PBEsol": 290.91}, "shifts": [{"from": "free Zr(NMe2)4's C bonded to 3 H and N (the mean of 8 such atoms, at 290.89 eV in r²SCAN, which lie from 290.81 to 290.98)", "eV": {"r²SCAN": 0.07, "HSE06": 0.07, "PBEsol": 0.04}, "initial-state_part_in_r²SCAN_eV": 0.83, "final-state_part_in_r²SCAN_eV": -0.76}], "in_r²SCAN": {"bader_charge_without_and_with_the_hole_e": [0.36, -0.77], "species'_gain_of_bader_electrons_with_the_hole": 0.07, "range_of_the_like_atoms'_initial-state_shifts_from_this_one_eV": [-0.1, 0.11], "correction_for_the_hole's_images_already_included_eV": 2.52}}, {"line": "Si 2p3/2", "atom": "Si6", "which_is": "surface Si bonded to 3 N, and to N of the species", "atoms_like_it_with_itself": 1, "bond_lengths_ang": {"N": [1.7, 1.73, 1.76], "species N": [1.71]}, "height_over_the_clean_face's_outermost_heavy_atom_ang": -1.2, "binding_energy_eV": {"r²SCAN": 106.7, "HSE06": 106.76, "PBEsol": 106.54}, "shifts": [{"from": "the substrate's own line", "eV": {"r²SCAN": -0.09, "HSE06": -0.09, "PBEsol": -0.09}, "initial-state_part_in_r²SCAN_eV": -0.26, "final-state_part_in_r²SCAN_eV": 0.17}], "in_r²SCAN": {"bader_charge_without_and_with_the_hole_e": [3.09, 3.08], "correction_for_the_hole's_images_already_included_eV": 2.08}}, {"line": "F 1s", "atom": "F7", "which_is": "surface F bonded to Zr of the species", "atoms_like_it_with_itself": 1, "bond_lengths_ang": {"species Zr": [1.99]}, "hydrogen_bonds": ["accepted from N, 2.14 Å from the H", "accepted from N, 2.06 Å from the H", "accepted from N, 2.07 Å from the H"], "height_over_the_clean_face's_outermost_heavy_atom_ang": 0.4, "binding_energy_eV": {"r²SCAN": 689.67, "HSE06": 689.63, "PBEsol": 689.65}, "in_r²SCAN": {"bader_charge_without_and_with_the_hole_e": [-0.76, -0.01], "correction_for_the_hole's_images_already_included_eV": 2.33}}], "agreement_of_the_functionals": {"shifts_whose_sign_they_agree_on": 5, "shifts_whose_sign_they_disagree_on": 0, "other_shifts_within_0.1_eV_of_zero_in_one_or_more": 3, "their_mean_span": "0.05 eV, or 10% of the shifts' mean size"}, "clean_face's_top_atoms'_binding_energies_in_r²SCAN_eV": ["F bonded to Si, 0.0 Å deep: 691.83", "Si bonded to F and 3 N, 1.3 Å deep: 107.45", "N bonded to H and 2 Si, 1.3 Å deep: 403.27", "Si bonded to 4 N, 2.7 Å deep: 106.91", "N bonded to 3 Si, 1.1 Å deep: 402.82", "N bonded to 3 Si, 2.7 Å deep: 402.74"], "structure": {"about": "In Å, with z along the outward normal. The atoms with lines are numbered, and the rest of the species and the slab's nearest atoms follow.", "cell_ang": [[13.158, 0.0, 0.0], [-6.579, 11.395, 0.0], [0.0, 0.0, 24.0]], "atoms": ["Zr1 0.00 0.00 0.00", "N2 6.43 0.85 -2.08", "C3 7.71 0.49 -1.50", "N4 -1.72 -0.79 0.76", "C5 -2.06 -2.13 0.31", "Si6 5.92 0.21 -3.58", "F7 -0.22 0.01 -1.98", "C -2.75 -0.21 1.59", "H -2.14 -2.83 1.16", "H -3.01 -2.15 -0.23", "H -1.29 -2.53 -0.36", "H -3.71 -0.14 1.05", "H -2.46 0.79 1.91", "H -2.92 -0.81 2.49", "C 2.86 -0.50 0.23", "N 1.60 -1.19 0.39", "C 1.76 -2.60 0.70", "H 3.50 -0.97 -0.53", "H 2.70 0.53 -0.08", "H 3.43 -0.47 1.18", "H 0.78 -3.08 0.81", "H 2.32 -2.74 1.63", "H 2.30 -3.12 -0.10", "C 5.58 1.52 -1.11", "H 8.22 1.37 -1.09", "H 8.37 0.05 -2.24", "H 7.58 -0.23 -0.68", "H 5.67 1.02 -0.13", "H 5.88 2.57 -0.96", "H 4.53 1.48 -1.39", "C -0.98 2.68 0.29", "N 0.21 1.92 0.64", "C 1.27 2.76 1.16", "H -1.74 2.04 -0.17", "H -1.45 3.13 1.18", "H -0.76 3.48 -0.42", "H 2.13 2.16 1.43", "H 1.59 3.50 0.42", "H 0.94 3.30 2.05", "N 6.61 -1.35 -3.73", "N 4.20 0.01 -3.53", "N 6.39 1.00 -5.09", "H -0.07 1.85 -2.91", "H -1.87 -0.84 -2.90", "H 1.39 -1.07 -2.89", "H 4.45 3.13 -2.86", "H 7.99 2.72 -2.89", "H 6.63 -1.89 -2.88", "F -0.17 -2.81 -2.39", "F 4.05 -2.40 -2.41", "F 10.59 1.41 -2.39", "F -0.20 4.85 -2.41", "F 2.24 1.38 -2.39", "F 8.79 -2.49 -2.41", "Si 3.16 1.35 -3.70", "N 4.12 2.75 -3.73", "N 8.45 2.39 -3.73", "Si 5.93 0.19 -6.55", "Si 3.55 -1.57 -3.69", "N -2.44 -1.06 -3.71", "N 0.02 2.46 -3.72", "Si 7.42 2.38 -5.10", "N -0.18 -0.01 -5.03"]}, "run_times": ["the ground state of a slab in VASP, in PBEsol and then r²SCAN and then HSE06, with its answer to a field (178 atoms): 2,537 s on 16 vCPUs (Intel Xeon).", "a core hole of a slab in VASP, in PBEsol and then r²SCAN and then HSE06, 7 runs (178 atoms): 964 to 1,630 s each on 16 vCPUs (AMD EPYC, Intel Xeon)."]}